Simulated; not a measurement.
{"formula": "Sr2Pt3AgGe4", "space_group": "P-4m2", "property": "orbital make-up of the electronic states", "method": {"name": "r²SCAN, with Löwdin's projections of the states", "program": "our DFT code", "known_error": "In our tests on 61 crystals, our DFT code and VASP agreed within 0.05 eV on a centre and 1 point on a share nine times in ten, but another choice of orbitals often changes a share by 10 to 60% of itself, and typically moves a centre by 0.1 eV, or by 0.3 for an early metal's d and 0.7 for a metal's p."}, "notes": ["Our DFT code projects the states on free atoms' orbitals, made orthogonal by Löwdin's method, and our own script averages over energy, so counts and shares are approximate.", "A shell's centre is the mean energy of the middle 80% of its filled states, over all its element's atoms, and its marks are the means around their 10% and 90% points. Its count includes its share of the bonds, so a formally empty shell has one too.", "Energies are from the Fermi level, and states are counted down to −12 eV, or −17 for Ge 4s and Ge 4p. A shell may have gaps between its marks, so its centre is a mean and needn't be a level. Weight in a distant band can pull a mark far out, and the centre too.", "Densities of states are of both spins, and are converged to about 5%, except beside narrow peaks and in dips. Those at the Fermi level are averaged over about 0.1 eV, so beside a steep edge they take in its tail.", "The rest of the states lies in shells that aren't named, such as most elements' outer s, or in no orbital, as between the atoms. Most metals' empty p shells aren't projected on, so their neighbours' counts and shares take in part of that weight.", "The empty d shell of Sr is projected on for the shares, and not for the counts.", "The d shell of Sr is wide enough to take in part of the neighbours' states, so its weight at the Fermi level can be too high.", "These states are calculated without spin–orbit coupling, which would split Pt 5d."], "values": {"filled_shells": {"Pt 5d": {"electrons_per_atom": 9.0, "centre_eV": -3.7, "lower_mark_eV": -5.5, "upper_mark_eV": -1.8}, "Ag 4d": {"electrons_per_atom": 9.8, "centre_eV": -5.45, "lower_mark_eV": -6.1, "upper_mark_eV": -3.9}, "Ge 4s": {"electrons_per_atom": 1.6, "centre_eV": -8.87, "lower_mark_eV": -10.7, "upper_mark_eV": -2.5}, "Ge 4p": {"electrons_per_atom": 3.1, "centre_eV": -3.36, "lower_mark_eV": -6.3, "upper_mark_eV": -0.5}}, "states_at_the_fermi_level_per_eV_per_atom": 0.42, "mean_states_per_eV_per_atom_in_ranges_from_the_fermi_level": {"−1.5 to 0 eV": 0.48, "−0.3 to 0 eV": 0.43, "0 to 0.3 eV": 0.42, "0 to 1.5 eV": 0.35}, "shares_at_the_fermi_level_percent": {"Ge 4p": 46, "Pt 5d": 21, "Sr 4d": 19, "Ge 4s": 4, "Ag 4d": 2, "the rest": 7}, "states_at_the_fermi_level_per_eV_per_atom_of_its_element": {"Sr 4d": 0.41, "Pt 5d": 0.3, "Ag 4d": 0.1, "Ge 4s": 0.041, "Ge 4p": 0.48}}, "structure": {"cell": {"a": 4.452, "c": 10.123}, "sites": [["Sr", "2g", 0, 0.5, 0.254], ["Pt", "1a", 0, 0, 0], ["Pt", "2g", 0, 0.5, 0.6187], ["Ag", "1b", 0.5, 0.5, 0], ["Ge", "1c", 0.5, 0.5, 0.5], ["Ge", "1d", 0, 0, 0.5], ["Ge", "2g", 0, 0.5, 0.8671]], "relaxed_in": "r²SCAN", "starting_structure": "a calculated one from the Alexandria database"}, "ground_state": {"method": "r²SCAN", "program": "our DFT code", "energy_above_hull_meV_per_atom": 22, "magnetic_order": "none"}, "notes_on_the_results": {"notes": ["Within 1.5 eV of the Fermi level the density of states, per eV and atom and averaged over about 0.1 eV, is highest (0.56) at −0.45 eV. Within 1.5 eV of the Fermi level it is lowest (0.20) at the upper end of that range."]}, "run_times": {"this_property": ["Our DFT code, r²SCAN single point with density of states, 2 runs (10 atoms, 256 k-points, 1,575-point k-mesh for the density of states): 35 to 37 s each on 16 vCPUs (AMD EPYC).", "Of these, the runs added for the analysis of the shells (methods run: r²SCAN) used 9.3 vCPU-minutes.", "Of these, the runs added for the analysis of the Fermi level (methods run: r²SCAN) used 9.9 vCPU-minutes.", "A calculation may also rest on runs that weren't added for it."]}}